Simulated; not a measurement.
{"formula": "ZnMnFe4O8", "space_group": "F-43m", "property": "dielectric response", "method": {"name": "r²SCAN+U (U = 1.7 eV on Mn and 2.5 eV on Fe) finite displacements for the vibrations and the Born charges, by forces and Berry phases, and HSE06 perturbation theory for the electronic permittivity, at 0 K, in its magnetic order", "program": "dft", "known_error": "In our tests of this method on magnetic insulators in which HSE06 gave a value, most of them with a U, the electronic permittivity was typically 5% from the measured one (12 crystals, whose mean errors reached 10%), and the static one typically 7% (15, many measured at room temperature, whose mean errors reached 21%)."}, "notes": ["Perturbation theory here doesn't take r²SCAN with spin, so the electronic permittivity is HSE06's, on the same structure.", "The indices and the reflectance, at normal incidence, hold well below the gap and above the vibrations, and the polarisability is by Clausius and Mossotti's relation.", "Tensors have x along a and y in the plane of a and b, and a Born tensor is that of the atom at its site's listed position, with a row for each direction of the field. An element's sites are numbered in the structure's order.", "The listed frequencies are harmonic, at Γ and transverse, with each degenerate set given once. Stability away from Γ wasn't calculated.", "The static permittivity is for a cell that keeps its shape, so it leaves out any part from a piezoelectric strain.", "The remaining notes are on the crystal's structure and ground state.", "In our tests on oxides, the gap in r²SCAN with a U missed measured ones by 0.5 eV on average, and was about as often too wide as too narrow.", "r²SCAN+U can choose the wrong magnetic order, or give one to a crystal that really has none."], "caution": "Some of these results are doubtful; see the notes after them.", "values": {"static_permittivity": 15.7, "electronic_permittivity": 5.04, "ionic_permittivity": 10.7, "refractive_index": 2.24, "principal_refractive_indices": [2.245, 2.245, 2.245], "birefringence": 0.0, "reflectance_below_the_gap": 0.147, "electronic_polarisability_Å3_per_formula_unit": 21.0, "static_permittivity_tensor": [[15.7, 0, 0], [0, 15.7, 0], [0, 0, 15.7]], "electronic_permittivity_tensor": [[5.04, 0, 0], [0, 5.04, 0], [0, 0, 5.04]], "born_charges_e": [{"site": "Zn", "mean": 2.39}, {"site": "Mn", "mean": 2.21}, {"site": "Fe", "mean": 3.45, "tensor": [[3.45, 0.7, 0.7], [0.7, 3.45, 0.7], [0.7, 0.7, 3.45]]}, {"site": "O1", "mean": -2.24, "tensor": [[-2.24, 0.05, 0.05], [0.05, -2.24, 0.05], [0.05, 0.05, -2.24]]}, {"site": "O2", "mean": -2.36, "tensor": [[-2.36, 0.01, 0.01], [0.01, -2.36, 0.01], [0.01, 0.01, -2.36]]}], "infrared_active_frequencies_cm-1": [171, 187, 312, 356, 454, 527, 569], "permittivity_that_each_adds": [0.01, 0.0, 8.09, 1.92, 0.01, 0.62, 0.01], "other_optical_frequencies_cm-1": [127, 216, 325, 351, 361, 418, 474, 626, 648], "highest_polar_longitudinal_frequency_cm-1": 629}, "structure": {"cell": {"a": 8.492}, "sites": [["Zn", "4a", 0, 0, 0], ["Mn", "4c", 0.25, 0.25, 0.25], ["Fe", "16e", 0.6247, 0.6247, 0.6247], ["O", "16e", 0.3862, 0.3862, 0.3862], ["O", "16e", 0.8652, 0.8652, 0.8652]], "relaxed_in": "r²SCAN+U (U = 1.7 eV on Mn and 2.5 eV on Fe)", "starting_structure": "a calculated one from the Materials Project"}, "ground_state": {"method": "r²SCAN+U", "program": "dft", "energy_above_hull_meV_per_atom": 0, "magnetic_order": "ferrimagnetic"}, "notes_on_the_results": {"notes": ["Of the 10.7 that the ions add to the mean permittivity, 8.09 comes from the vibration at 312 cm⁻¹ (kinetic energy 44% O and 44% Fe) and 1.92 from that at 356 cm⁻¹ (56% Fe and 35% O). The polar vibrations' mean frequency, weighted by what each adds and taken over inverse squares, is 325 cm⁻¹.", "The lowest optical vibration's kinetic energy is 92% Fe, and the highest one's 100% O.", "Where the gap without exact exchange is narrow or closed, as it is here, HSE06's electronic permittivity can be far off.", "For comparison, the crystal was relaxed again and calculated wholly in PBEsol, with a U of 3.5 eV on Fe and 3.9 eV on Mn. Its volume there is 0.2% smaller. Its gap on the k-mesh is then 1.02 eV. That gives a mean electronic permittivity of 6.31 and a static one of 18.4, with the lowest vibration at 117 cm⁻¹. That relaxation, and any run in PBEsol with phonons or Berry phases, count in this record's times, but not in its values."]}, "run_times": {"this_property": ["r²SCAN+U finite-difference Γ-point phonons with their ground state (14 atoms, 5×5×5 k-mesh, spin-polarised): 8.1 min on 4 vCPUs (Intel Xeon Platinum 8375C).", "r²SCAN+U single point with Berry-phase polarisation, 9 runs (14 atoms, 6×6×6 k-mesh, spin-polarised): 52 s to 11 min each on 4 vCPUs, summing to 37 min.", "HSE06 single point (14 atoms, 4×4×4 k-mesh, spin-polarised): 41 s on 16 vCPUs (AMD EPYC).", "HSE06 DFPT permittivity and Born charges with their ground state, with its SCF unconverged (14 atoms, 4×4×4 k-mesh, spin-polarised): 34 s on 32 vCPUs (Intel Xeon).", "HSE06 DFPT permittivity and Born charges with their ground state (14 atoms, 4×4×4 k-mesh, 6×6×6 k-mesh for the field's response in a reduced basis, 2×2×2 k-mesh for the exact exchange in that response, spin-polarised): 5.0 min on 32 vCPUs (AMD EPYC).", "PBEsol+U single point, 2 runs (14 atoms, spin-polarised): 7 s (4×4×4 k-mesh) and 13 s (6×6×6 k-mesh) on 4 vCPUs.", "PBEsol+U relaxation (14 atoms, 4×4×4 k-mesh, spin-polarised, 5 steps): 19 s on 4 vCPUs (AMD EPYC 7R43).", "PBEsol+U single point with band energies, 2 runs (14 atoms, 6×6×6 k-mesh, spin-polarised): 19 s (bands at 8 k-points) and 30 s (bands at 33 k-points) on 4 vCPUs (Intel Xeon).", "PBEsol+U DFPT Γ-point phonons, permittivity and Born charges with their ground state (14 atoms, 5×5×5 k-mesh, 8×8×8 k-mesh for the field's response in a reduced basis, spin-polarised): 76 s on one H100 GPU.", "Together these used 6.3 vCPU-hours and 76 s of an H100."]}}